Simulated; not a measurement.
{"material": "amorphous Si₇₁Al₂₀Mg₉ oxide", "family": "silicate glasses and oxynitrides", "design": {"base": "Si", "second": "Al", "second_percent": 20, "third": "Mg", "third_percent": 9, "fourth": null, "fourth_percent": 0, "nitrogen": 0}, "nominal_atomic_percent": {"Al": 7.12, "Mg": 3.2, "O": 64.41, "Si": 25.27}, "method": "One cell of this glass, which learned potentials quenched from the melt and DFT then relaxed. One cell's values scatter about the glass's. Springs kept the hot anions from pairing. So fast a quench leaves more disorder than a real glass has, and the composition may really crystallise or unmix. VASP then calculated the cells in r²SCAN+rVV10 at one k-point, without spin. A cell counts as relaxed if no force is over 0.15 eV/Å. A learned potential proposes how the ions follow a strain or a field, and directions in which it slides are pinned. That can leave one cell's modulus a fifth too high. The moduli are Voigt's averages, an upper bound. Neighbours are counted within 1.32 times the cation's usual distance to its three nearest anions, and their means are over the cations. The mean bond length averages each kind of bond's median. The formation energy is from the elements' crystals and molecules, whose runs had their own cutoff and k-meshes, with no correction. The electrons' responses are plain r²SCAN's. The spectrum is of independent electrons on a finer mesh, with the empty bands raised by HSE06's shift. Tauc's line is fitted where α is 30,000 to 200,000 per cm, and no gap is given where it ends well below the cells' lowest transitions. The index is at 633 nm, from ε∞ in a finite field, with that spectrum's dispersion.", "check_against_measurements": {"summary": "Against measurements on dense films and bulk glasses of oxides and oxynitrides, this method's mean error, and its root-mean-square error in a change, were: density 1% low and 5% (45 cases); Young's modulus 18% low and 21% (29 cases); index 1% high and 3% (34 cases); dielectric constant κ 3% low and 37% (76 cases); Tauc gap 13% low and 23% (31 cases, and 1 with no value). Over amorphous materials of all sorts, they were 1% high and 2% for 50 bond lengths, and 1% high and 13% for 53 coordination numbers. No formation energy or thermal conductivity was compared.", "properties": {"density": {"bar": "met", "least_change_taken_as_resolved": "12%"}, "Young's modulus": {"bar": "missed, with an error in a change of 21% (23% among films), against a bar of 11% and 64% for predicting no change", "least_change_taken_as_resolved": "26%"}, "refractive index": {"bar": "missed, with an error in a change of 4.1% among films, against a bar of 3.5% and 19% for predicting no change", "least_change_taken_as_resolved": "7%"}, "dielectric constant κ": {"bar": "missed, with an error in a change of 37% (45% among films), against a bar of 15% and 90% for predicting no change", "least_change_taken_as_resolved": "57%"}, "Tauc gap": {"bar": "missed, with an error in a change of 23%, against a bar of 9% and 39% for predicting no change", "least_change_taken_as_resolved": "26%"}, "mean bond length": {"bar": "missed, with an error in a change of 2.7% among films, against a bar of 2% and 22% for predicting no change", "least_change_taken_as_resolved": "4%"}, "mean coordination number": {"bar": "missed, with an error in a change of 13% (15% among films), against a bar of 10% and 69% for predicting no change", "least_change_taken_as_resolved": "17%"}}}, "atoms_in_the_cell": {"Al": 6, "Mg": 3, "O": 62, "Si": 25}, "density_g_per_cm3": 2.283, "youngs_modulus_gpa": 59.279, "mean_coordination": 4.029, "mean_bond_length_angstrom": 1.686, "formation_energy_ev_per_atom": -2.996, "bulk_modulus_gpa": 38.655, "shear_modulus_gpa": 23.818, "failures": [], "structure_from_the_learned_potential": {"cubic_cell_side_angstrom": 11.212, "positions_angstrom": {"Al": [[3.453, 9.671, 10.511], [0.589, 8.759, 0.403], [8.951, 7.729, 4.004], [4.585, 10.189, 5.131], [4.964, 5.734, 10.285], [3.744, 1.513, 10.105]], "Mg": [[2.764, 4.22, 8.311], [4.011, 7.485, 5.03], [1.988, 6.698, 10.394]], "O": [[8.239, 6.378, 4.971], [6.302, 8.454, 1.77], [7.241, 9.824, 7.972], [0.283, 8.354, 2.013], [5.991, 3.71, 7.076], [0.455, 5.525, 3.532], [2.956, 3.954, 6.466], [1.732, 5.907, 8.619], [3.622, 9.051, 6.177], [5.333, 0.89, 9.991], [1.032, 6.295, 6.066], [5.241, 8.727, 4.224], [2.244, 11.008, 7.334], [8.108, 3.77, 8.534], [2.055, 1.192, 2.379], [0.237, 10.433, 0.203], [0.976, 10.345, 3.658], [8.055, 1.28, 3.586], [8.966, 6.081, 9.716], [2.111, 3.792, 1.615], [3.319, 5.255, 10.959], [5.195, 9.918, 0.006], [1.617, 1.396, 4.882], [6.052, 10.812, 3.2], [9.317, 8.774, 9.335], [0.647, 2.015, 7.152], [4.676, 4.497, 1.841], [3.505, 11.002, 4.095], [6.578, 5.086, 10.372], [5.805, 2.282, 2.767], [4.815, 7.332, 10.985], [11.204, 2.956, 2.619], [8.145, 0.017, 5.935], [2.995, 5.785, 4.45], [5.562, 11.012, 6.272], [7.031, 1.344, 7.875], [7.889, 9.073, 3.795], [3.9, 2.761, 0.016], [8.741, 6.616, 2.59], [2.766, 2.097, 8.732], [7.653, 10.735, 10.309], [4.495, 5.288, 8.612], [9.272, 4.227, 3.651], [2.295, 8.526, 11.123], [6.912, 6.031, 7.967], [6.848, 0.734, 1.091], [10.235, 1.278, 5.095], [8.153, 2.652, 5.966], [6.794, 4.766, 3.289], [0.165, 3.61, 5.159], [10.63, 6.991, 7.981], [10.512, 8.356, 4.435], [7.049, 8.28, 10.295], [1.603, 8.379, 7.657], [3.712, 9.43, 8.832], [4.605, 3.751, 4.374], [11.209, 7.422, 10.546], [1.808, 7.858, 4.068], [0.641, 0.587, 9.241], [0.815, 1.876, 0.28], [2.714, 0.122, 10.732], [4.854, 5.84, 6.064]], "Si": [[6.289, 0.084, 10.952], [6.733, 0.983, 2.694], [0.345, 2.067, 5.569], [1.608, 1.104, 8.055], [10.855, 4.112, 3.711], [6.441, 9.21, 3.218], [1.019, 0.428, 10.792], [2.8, 9.47, 7.516], [3.494, 4.044, 0.841], [0.524, 8.802, 3.518], [8.221, 5.482, 3.617], [7.842, 9.401, 9.409], [10.006, 7.297, 9.434], [7.361, 2.858, 7.382], [6.953, 11.137, 7.033], [1.43, 6.337, 4.516], [7.691, 5.228, 9.206], [0.964, 6.881, 7.562], [5.53, 3.832, 3.058], [2.063, 0.326, 3.766], [3.794, 4.668, 5.38], [5.61, 5.255, 7.409], [5.916, 8.384, 0.221], [1.234, 2.429, 1.752], [8.631, 1.321, 5.116]]}}, "structure_relaxed_by_dft": {"cubic_cell_side_angstrom": 11.195, "positions_angstrom": {"Al": [[3.446, 9.656, 10.501], [0.59, 8.74, 0.411], [8.932, 7.72, 4.03], [4.576, 10.17, 5.117], [4.96, 5.717, 10.272], [3.737, 1.509, 10.091]], "Mg": [[2.757, 4.218, 8.312], [3.982, 7.474, 5.007], [1.989, 6.682, 10.396]], "O": [[8.239, 6.363, 4.996], [6.317, 8.458, 1.762], [7.233, 9.807, 7.943], [0.294, 8.338, 2.024], [5.991, 3.707, 7.053], [0.444, 5.521, 3.518], [2.938, 3.942, 6.47], [1.747, 5.909, 8.61], [3.614, 9.035, 6.163], [5.328, 0.894, 9.953], [1.033, 6.285, 6.058], [5.226, 8.709, 4.208], [2.241, 10.998, 7.308], [8.111, 3.759, 8.512], [2.042, 1.178, 2.363], [0.231, 10.411, 0.214], [0.965, 10.335, 3.679], [8.056, 1.282, 3.561], [8.956, 6.066, 9.717], [2.111, 3.781, 1.623], [3.315, 5.238, 10.937], [5.191, 9.904, 11.185], [1.63, 1.418, 4.869], [6.045, 10.802, 3.196], [9.311, 8.758, 9.315], [0.635, 2.014, 7.144], [4.67, 4.503, 1.841], [3.5, 10.979, 4.078], [6.568, 5.061, 10.356], [5.802, 2.286, 2.758], [4.813, 7.309, 10.987], [11.179, 2.945, 2.617], [8.133, 0.018, 5.908], [2.981, 5.762, 4.44], [5.547, 10.997, 6.254], [7.031, 1.34, 7.857], [7.878, 9.065, 3.818], [3.899, 2.749, 0.026], [8.718, 6.623, 2.61], [2.75, 2.096, 8.731], [7.655, 10.72, 10.283], [4.494, 5.278, 8.6], [9.245, 4.221, 3.644], [2.295, 8.511, 11.12], [6.913, 6.026, 7.954], [6.839, 0.732, 1.079], [10.233, 1.276, 5.072], [8.149, 2.651, 5.941], [6.769, 4.777, 3.314], [0.159, 3.619, 5.154], [10.613, 6.963, 7.969], [10.501, 8.332, 4.45], [7.033, 8.269, 10.261], [1.584, 8.38, 7.639], [3.7, 9.415, 8.823], [4.583, 3.732, 4.369], [0.002, 7.41, 10.532], [1.816, 7.848, 4.07], [0.628, 0.57, 9.218], [0.8, 1.879, 0.269], [2.705, 0.122, 10.714], [4.839, 5.831, 6.05]], "Si": [[6.286, 0.089, 10.916], [6.727, 0.987, 2.678], [0.351, 2.074, 5.559], [1.6, 1.103, 8.042], [10.828, 4.106, 3.701], [6.436, 9.2, 3.218], [1.008, 0.423, 10.773], [2.793, 9.46, 7.5], [3.491, 4.035, 0.844], [0.526, 8.79, 3.529], [8.202, 5.479, 3.631], [7.836, 9.385, 9.379], [9.992, 7.28, 9.423], [7.361, 2.853, 7.361], [6.943, 11.122, 7.009], [1.422, 6.324, 4.508], [7.687, 5.21, 9.194], [0.966, 6.873, 7.554], [5.517, 3.832, 3.061], [2.058, 0.33, 3.761], [3.777, 4.65, 5.379], [5.608, 5.251, 7.395], [5.914, 8.373, 0.218], [1.224, 2.423, 1.742], [8.627, 1.32, 5.091]]}}, "run_times": ["melt and quench on the learned potential PET-MAD-S 1.6 (with VASP's single points, to correct its pressure), 6 runs (96 to 104 atoms): 6,403 to 7,622 s each on 4 vCPUs (AMD EPYC).", "r²SCAN+rVV10 relaxation in VASP, 6 runs (96 to 104 atoms): 242 to 549 s each on 16 vCPUs (AMD EPYC, Intel Xeon).", "r²SCAN response to a field in VASP, 4 runs (96 to 101 atoms): 902 to 1,183 s each on 16 vCPUs (AMD EPYC, Intel Xeon).", "r²SCAN+rVV10 force constants in VASP, 4 runs (96 to 101 atoms): 446 to 744 s each on 16 vCPUs (AMD EPYC, Intel Xeon).", "r²SCAN+rVV10 elastic constants in VASP, 6 runs (96 to 104 atoms): 562 to 980 s each on 16 vCPUs (AMD EPYC, Intel Xeon).", "HSE06 levels in VASP, 4 runs (96 to 101 atoms): 118 to 151 s each on 16 vCPUs (AMD EPYC, Intel Xeon).", "r²SCAN optical spectrum in VASP, 4 runs (96 to 101 atoms): 521 to 607 s each on 16 vCPUs (AMD EPYC, Intel Xeon).", "r²SCAN response to a field in VASP (again, by damped steps, as the Born charges had missed their sum rule), 3 runs (96 to 101 atoms): 1,537 to 2,163 s each on 16 vCPUs (AMD EPYC, Intel Xeon)."]}